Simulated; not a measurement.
{"material": "amorphous Ti₀.₉Si₀.₁O₂ on 3C-SiC", "family": "amorphous insulators on silicon, germanium and other cubic channels", "design": {"channel": "3C-SiC", "host": "Ti", "guest": "Si", "share": 0.1, "nitrogen": 0}, "what": "one cell of amorphous Ti₀.₉Si₀.₁O₂", "formula": "Ti32O72Si4", "method": "Quenched from the melt with the learned potential PET-MAD, which also gave the vibrations, and relaxed with its cell in r²SCAN (our DFT code). The gap with vibrations is from one snapshot, so its difference from the gap at rest is noisy. A gap is at Γ. It passes over one filled level for every 20 anions, and up to as many empty ones that are spread over fewer than ten atoms. The number of empty levels that are passed over is 2 in r²SCAN, 0 in HSE06, and in dielectric-dependent PBE0 0 at rest and 1 in the snapshot. So those four gaps may not all end on the same level. With no empty level passed over in each, and the same filled ones, the gaps would be 3.51, 4.77, 5.68 and 5.33 eV. Our DFT code is version 0.2.0, and VASP is version 6.6.1, in our patched build r10. PET-MAD gives forces in two ways, as the gradient of its energy and by a quicker direct prediction, which needn't agree with it. This cell was quenched with the gradient, and the glasses in the method's own check against measurements with the direct forces. The optical permittivity is from r²SCAN in VASP.", "check_against_measurements": {"summary": "This method failed its check, against internal photoemission from one group on 12 channels and photoemission from seven groups on silicon. Between channels, a change in the insulator's conduction edge over the channel's valence edge was 0.68 eV off (root mean square), where 0.5 was allowed and predicting no change gives 0.70. A change of insulator was 0.69 eV off for electrons, against 0.64, and 0.87 for holes, against 0.92. Without silica, both were about twice as far off as predicting no change. Against internal photoemission, the conduction edges of insulators other than silica lay 0.5 eV too low on silicon, on average, and 0.5 eV too high on germanium. Barriers for holes were 0.7 eV too high on average, and Al₂O₃'s and HfO₂'s on silicon 0.9 to 2.3 eV too high. Nine of the alloy channels weren't compared, SiGe among them. The channel's gap, which the barrier for electrons subtracts, is unchecked, as are the density, the permittivity and the bonds.", "properties": {}}, "caveats": ["By our own rule, a cell is partly crystallised if its cations' strongest Bragg peak is over half a perfect crystal's. Glassy ones have 0.15 to 0.4 of it, and some lie between.", "The hybrid's gaps of these glasses can miss those of real films by about 2 eV either way. Silica's is 9.9 eV against a measured 8.9 (Afanas'ev and Stesmans, 2000)."], "quench_ps": 14.4, "partly_crystallised": false, "density_g_cm3": 2.879, "optical_permittivity_zz": 3.779, "gap_ev": {"r2scan": 3.655, "hse06": 4.77, "dielectric_dependent_pbe0": 5.684, "dielectric_dependent_pbe0_with_vibrations": 5.425}, "cations": {"Si": {"anions_around": 4.0, "median_bond_angstrom": 1.627}, "Ti": {"anions_around": 4.75, "median_bond_angstrom": 1.862}}, "largest_force_left_ev_angstrom": 0.044, "structure_from_learned_potential": {"lattice_angstrom": [[11.74, 0.0, 0.0], [0.0, 11.74, 0.0], [0.0, 0.0, 11.74]], "sites_fractional": [["Ti", 0.7225, 0.8737, 0.3098], ["O", 0.8914, 0.6514, 0.5348], ["O", 0.9663, 0.7716, 0.1075], ["Ti", 0.3623, 0.9715, 0.4463], ["O", 0.8382, 0.9429, 0.234], ["O", 0.6298, 0.8583, 0.6531], ["O", 0.5336, 0.7419, 0.8069], ["Ti", 0.4158, 0.3121, 0.5138], ["O", 0.6271, 0.4117, 0.7379], ["O", 0.6056, 0.3857, 0.3103], ["O", 0.4264, 0.6205, 0.3054], ["O", 0.7865, 0.737, 0.3353], ["O", 0.2518, 0.2971, 0.8272], ["O", 0.4558, 0.9031, 0.5385], ["Ti", 0.0669, 0.6565, 0.0799], ["Si", 0.9404, 0.7636, 0.5937], ["Ti", 0.884, 0.349, 0.4721], ["O", 0.5881, 0.0074, 0.8724], ["Ti", 0.6887, 0.4888, 0.6153], ["Ti", 0.4718, 0.8345, 0.6823], ["O", 0.7073, 0.9481, 0.4448], ["Ti", 0.406, 0.2628, 0.8262], ["Ti", 0.6304, 0.3848, 0.9128], ["O", 0.1406, 0.9514, 0.7108], ["O", 0.1556, 0.1747, 0.3017], ["O", 0.3769, 0.824, 0.1741], ["O", 0.0293, 0.2952, 0.4781], ["Ti", 0.9791, 0.9041, 0.1861], ["O", 0.789, 0.4053, 0.898], ["O", 0.4821, 0.2098, 0.4234], ["O", 0.3195, 0.6775, 0.8902], ["O", 0.6763, 0.1694, 0.2555], ["Ti", 0.5665, 0.5281, 0.3535], ["Ti", 0.8766, 0.6209, 0.3829], ["O", 0.0435, 0.0347, 0.1291], ["Ti", 0.0447, 0.6019, 0.7827], ["O", 0.2323, 0.6305, 0.4089], ["O", 0.2058, 0.862, 0.9449], ["O", 0.0553, 0.8056, 0.5271], ["Ti", 0.1325, 0.7525, 0.3908], ["Si", 0.3137, 0.6366, 0.7546], ["O", 0.8257, 0.4077, 0.6106], ["Si", 0.4518, 0.9982, 0.8851], ["Ti", 0.6213, 0.254, 0.6722], ["Ti", 0.1595, 0.1309, 0.1526], ["Ti", 0.8751, 0.3517, 0.7865], ["O", 0.428, 0.0037, 0.3121], ["Ti", 0.145, 0.194, 0.4551], ["O", 0.2407, 0.8699, 0.4478], ["O", 0.6044, 0.344, 0.5401], ["Ti", 0.3199, 0.7801, 0.0233], ["Ti", 0.6569, 0.668, 0.8379], ["Ti", 0.134, 0.2498, 0.9115], ["O", 0.6327, 0.3175, 0.0527], ["Ti", 0.6341, 0.2528, 0.3794], ["O", 0.2667, 0.2878, 0.4996], ["O", 0.185, 0.6033, 0.7196], ["O", 0.4183, 0.9173, 0.9928], ["O", 0.8595, 0.8711, 0.619], ["O", 0.1438, 0.0997, 0.9259], ["O", 0.594, 0.5444, 0.9278], ["O", 0.3621, 0.7233, 0.6609], ["O", 0.0849, 0.8612, 0.2899], ["O", 0.7769, 0.23, 0.7452], ["O", 0.2886, 0.0571, 0.1367], ["O", 0.7713, 0.7706, 0.8769], ["O", 0.0508, 0.6257, 0.9311], ["O", 0.3917, 0.1232, 0.8899], ["O", 0.1617, 0.2806, 0.0737], ["O", 0.2073, 0.7054, 0.1071], ["Ti", 0.7145, 0.9657, 0.6005], ["O", 0.6461, 0.5638, 0.4794], ["O", 0.4023, 0.9387, 0.7699], ["O", 0.7821, 0.2433, 0.4403], ["O", 0.8636, 0.4659, 0.3727], ["O", 0.4459, 0.2635, 0.6702], ["O", 0.0518, 0.0673, 0.5069], ["O", 0.5278, 0.0838, 0.1006], ["O", 0.5932, 0.8432, 0.2218], ["O", 0.9739, 0.9139, 0.888], ["O", 0.754, 0.122, 0.9918], ["O", 0.3935, 0.5258, 0.7779], ["O", 0.27, 0.4528, 0.2701], ["O", 0.0169, 0.6565, 0.3376], ["O", 0.9959, 0.2772, 0.8532], ["O", 0.0735, 0.5081, 0.1339], ["Ti", 0.7061, 0.1052, 0.849], ["Ti", 0.4214, 0.5403, 0.9351], ["O", 0.4545, 0.6685, 0.0497], ["O", 0.2618, 0.0692, 0.5222], ["O", 0.6188, 0.6107, 0.2337], ["O", 0.9717, 0.4776, 0.7516], ["Ti", 0.4238, 0.9822, 0.1596], ["O", 0.6379, 0.1043, 0.6284], ["Ti", 0.1438, 0.9608, 0.5564], ["Ti", 0.6518, 0.1726, 0.1039], ["Ti", 0.2047, 0.4315, 0.131], ["Si", 0.3242, 0.5416, 0.3609], ["O", 0.4568, 0.379, 0.9216], ["O", 0.9683, 0.7347, 0.7277], ["O", 0.2995, 0.4863, 0.0282], ["O", 0.7116, 0.6126, 0.7063], ["Ti", 0.1213, 0.9565, 0.8654], ["O", 0.5873, 0.2295, 0.8381], ["O", 0.7895, 0.9974, 0.7654], ["Ti", 0.8635, 0.8619, 0.7975], ["Ti", 0.5051, 0.7127, 0.1916], ["O", 0.4119, 0.4668, 0.4436]]}, "structure_after_r2scan": {"lattice_angstrom": [[11.76, 0.031, -0.025], [0.031, 11.661, 0.092], [-0.025, 0.092, 11.76]], "sites_fractional": [["Ti", 0.7218, 0.8763, 0.3063], ["O", 0.8884, 0.6574, 0.536], ["O", 0.9691, 0.7743, 0.1079], ["Ti", 0.3635, 0.9747, 0.447], ["O", 0.84, 0.9454, 0.234], ["O", 0.6314, 0.8556, 0.6546], ["O", 0.5325, 0.7426, 0.8114], ["Ti", 0.4153, 0.3127, 0.5153], ["O", 0.6279, 0.41, 0.7376], ["O", 0.6052, 0.381, 0.3097], ["O", 0.4294, 0.6205, 0.3017], ["O", 0.7839, 0.7377, 0.3323], ["O", 0.2507, 0.3021, 0.8284], ["O", 0.458, 0.9073, 0.5399], ["Ti", 0.0681, 0.6574, 0.0789], ["Si", 0.9409, 0.769, 0.593], ["Ti", 0.8838, 0.3486, 0.4741], ["O", 0.5864, 0.0053, 0.8729], ["Ti", 0.6875, 0.4883, 0.6131], ["Ti", 0.4726, 0.8343, 0.684], ["O", 0.7045, 0.9454, 0.4428], ["Ti", 0.4044, 0.2646, 0.827], ["Ti", 0.6308, 0.3809, 0.9144], ["O", 0.1392, 0.9484, 0.711], ["O", 0.1581, 0.176, 0.3043], ["O", 0.3767, 0.8212, 0.173], ["O", 0.0291, 0.2961, 0.4808], ["Ti", 0.9805, 0.907, 0.185], ["O", 0.7888, 0.4025, 0.9004], ["O", 0.4801, 0.2081, 0.4273], ["O", 0.3189, 0.6781, 0.888], ["O", 0.6725, 0.1614, 0.2612], ["Ti", 0.5687, 0.5255, 0.35], ["Ti", 0.8761, 0.6233, 0.3856], ["O", 0.0431, 0.0394, 0.1258], ["Ti", 0.0448, 0.6034, 0.782], ["O", 0.235, 0.6318, 0.406], ["O", 0.204, 0.8617, 0.9463], ["O", 0.0559, 0.8086, 0.5262], ["Ti", 0.1341, 0.7558, 0.3906], ["Si", 0.3126, 0.6362, 0.7539], ["O", 0.8249, 0.4063, 0.6118], ["Si", 0.4505, 0.9972, 0.8843], ["Ti", 0.6205, 0.2529, 0.674], ["Ti", 0.1602, 0.1319, 0.1564], ["Ti", 0.8726, 0.3513, 0.7872], ["O", 0.4286, 0.0009, 0.3114], ["Ti", 0.1464, 0.1952, 0.4569], ["O", 0.2428, 0.8717, 0.45], ["O", 0.6029, 0.3441, 0.541], ["Ti", 0.319, 0.7784, 0.0221], ["Ti", 0.6569, 0.6664, 0.8364], ["Ti", 0.1339, 0.2509, 0.9114], ["O", 0.6344, 0.3142, 0.0561], ["Ti", 0.6329, 0.2478, 0.3829], ["O", 0.2661, 0.2907, 0.5018], ["O", 0.1845, 0.6025, 0.7175], ["O", 0.4174, 0.9161, 0.993], ["O", 0.8609, 0.8778, 0.6177], ["O", 0.1465, 0.1001, 0.9189], ["O", 0.594, 0.5418, 0.9265], ["O", 0.3633, 0.7236, 0.6603], ["O", 0.0886, 0.8661, 0.2887], ["O", 0.7755, 0.2273, 0.7493], ["O", 0.2884, 0.0569, 0.1369], ["O", 0.7724, 0.767, 0.8761], ["O", 0.0542, 0.629, 0.9295], ["O", 0.3906, 0.1232, 0.8891], ["O", 0.1609, 0.2792, 0.0733], ["O", 0.2088, 0.7017, 0.1079], ["Ti", 0.7124, 0.9651, 0.5981], ["O", 0.6499, 0.5626, 0.4739], ["O", 0.4012, 0.9383, 0.7696], ["O", 0.7823, 0.2428, 0.4415], ["O", 0.8643, 0.4675, 0.3751], ["O", 0.4454, 0.2646, 0.6719], ["O", 0.0525, 0.0672, 0.5051], ["O", 0.5269, 0.084, 0.0991], ["O", 0.5942, 0.8456, 0.2151], ["O", 0.9719, 0.916, 0.8888], ["O", 0.7537, 0.1147, 0.9974], ["O", 0.3925, 0.524, 0.7778], ["O", 0.2731, 0.4535, 0.2679], ["O", 0.016, 0.6616, 0.3426], ["O", 0.9949, 0.2768, 0.8532], ["O", 0.0736, 0.5076, 0.1344], ["Ti", 0.7057, 0.1029, 0.8542], ["Ti", 0.4215, 0.5396, 0.9348], ["O", 0.454, 0.6654, 0.0486], ["O", 0.2625, 0.0714, 0.5241], ["O", 0.621, 0.6087, 0.2303], ["O", 0.9672, 0.4812, 0.7547], ["Ti", 0.4244, 0.9798, 0.1593], ["O", 0.638, 0.1055, 0.6227], ["Ti", 0.146, 0.9615, 0.557], ["Ti", 0.6525, 0.1684, 0.1083], ["Ti", 0.205, 0.4308, 0.1303], ["Si", 0.3265, 0.5426, 0.358], ["O", 0.4581, 0.3773, 0.9237], ["O", 0.9689, 0.7382, 0.7269], ["O", 0.2964, 0.4849, 0.0244], ["O", 0.7061, 0.6134, 0.7026], ["Ti", 0.1193, 0.9562, 0.8641], ["O", 0.587, 0.2278, 0.8402], ["O", 0.7855, 0.9965, 0.7663], ["Ti", 0.8629, 0.8622, 0.7981], ["Ti", 0.5075, 0.713, 0.1878], ["O", 0.4138, 0.4669, 0.4417]]}, "run_times": ["r²SCAN and HSE06 on the channel's crystal in our DFT code (8 atoms): 9 s on 16 vCPUs (AMD EPYC).", "melt and quench of the insulator on the channel with PET-MAD, 10 runs (234 atoms): 900 to 1,662 s each on 16 vCPUs (AMD EPYC, Intel Xeon).", "r²SCAN relaxation of the stack in our DFT code, 10 runs (234 atoms): 97 to 421 s each on 16 vCPUs (AMD EPYC, Intel Xeon).", "melt, quench and vibrations of the glass with PET-MAD, on its energy's gradient, 6 runs (108 atoms): 4,303 to 5,772 s each on 4 vCPUs (AMD EPYC).", "r²SCAN relaxation of the glass in our DFT code, 6 runs (108 atoms): 199 to 371 s each on 16 vCPUs (AMD EPYC, Intel Xeon).", "levels of the glass in our DFT code, once with HSE06 and twice with dielectric-dependent PBE0, 6 runs (108 atoms): 349 to 1,099 s each on 16 vCPUs (AMD EPYC, Intel Xeon)."]}